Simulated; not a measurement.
{"step": "CH2CHCCH* → CHCHCCH* + H*", "face": "CoSi₂(110)", "about": "Part of a network of reactions for the thermal atomic layer deposition of CoSi2 on itself. The slab was cut from the crystal at rev-vdW-DF2's lattice (a = 5.349 Å), and is 7.6 Å thick, with its lowest 60% of atoms held and Co and Si outermost. In rev-vdW-DF2 its surface energy is 16% above that of the lowest face that was tried, (111), at chemical potentials midway between those of the film's equilibria with its two neighbouring solids. In rev-vdW-DF2's tests of this slab with Cl, CO and an adatom, a finer k-mesh than the energies' moved an energy of adsorption by up to 0.03 eV (1.8%), a wider cell (where the site was the same) by 0.02 eV (1.3%), and more held layers by 0.03 eV (1.8%), where the percentages are of those energies' mean size.", "method": "Plane-wave PAW DFT in our DFT code. rev-vdW-DF2 made the structures and vibrations, from starts that learned potentials proposed, and r²SCAN+rVV10, optB88-vdW and RPBE are single points on those structures. optB88-vdW is close kin to rev-vdW-DF2, so their agreement shows little, and RPBE has no dispersion, so it binds large fragments too weakly. A star marks what is adsorbed. Each fragment is alone in its cell on a clean face, where a film that grows is crowded and rough. Energies are electronic, with no zero-point energy unless they say so. The slab is Co30Si60, with its lowest 54 atoms held, in a cell of 1.21 nm² by 25 Å, with a dipole correction. Its k-mesh is 2×2 shifted for structures and 3×3 shifted for energies, which are extrapolated from a Gaussian smearing of 0.2 eV. Each energy had a search for lower electronic states. rev-vdW-DF2's also tested for a magnet, and the other methods have spin only where it found one. Wavenumbers are with the slab held still, so by the reduced mass the stretch of a bond to one of its atoms is too low, by up to about half where that atom is much the lighter. Reactants and products are each at their lowest found, and apart, from runs that aren't among those timed here. Free molecules and solids were relaxed in rev-vdW-DF2 too, in cells and meshes of their own, and each method has one cutoff for them and the slab. Atoms count as bonded within 1.22 times the sum of their covalent radii plus 0.1 Å, and hollows of different stacking aren't told apart.", "search": "The learned potential PET-MAD began 18 scans and 40 guesses with the bonds half made, and refined the lowest, which it also tried at 24 other places. Another learned potential climbed from 32 copies of the lowest tops. DFT tried 2 of the lowest paths, and a lower one may exist. Moves between sites and conformers are taken to be faster than the step. One calculator jumped between all these structures, which is the likely cause of any warning on its trajectory's energy.", "known_errors": ["Against 15 barriers of small molecules on Ru, Rh, Ir and NiAl, derived from measurements (three are those of functionals that match molecular beams, one of them RPBE), the mean absolute error was 0.41 eV (46% of the mean size) in rev-vdW-DF2, 0.50 (55%) in r²SCAN+rVV10, 0.35 (39%) in optB88-vdW and 0.16 (18%) in RPBE. On average rev-vdW-DF2 put the 7 from the gas 0.56 eV (77%) too low, the 5 splittings on the surface 0.29 eV (31%) too low and the 3 recombinations 0.28 eV (22%) too high. In rev-vdW-DF2, 29 differences between them of over 0.2 eV (0.87 on average) were 58% off, and 86% had the right sign. So rev-vdW-DF2 missed our pass mark (0.2 eV and 25%, with differences under 50% off and 85% right in sign). RPBE met it. Trends between faces are barely tested. No measured case had a halogen, a precursor or a large ligand, or was on Mo or a silicide.", "A random 162 steps were searched again on PET-MAD alone, about three times as hard and from another seed. In rev-vdW-DF2 its top was over 0.1 eV lower (about 14% of a typical barrier) in 24, and that much higher in 11. Only 10 of the lower ones were converged saddles that lead to the products, and those were at most 0.5 eV lower.", "As a test of the program alone, VASP made r²SCAN+rVV10 single points on the same structures for 1099 steps of smaller fragments without spin. Its barriers differed from our DFT code's by a mean 0.004 eV (0.6% of their mean size), and by at most 0.03."], "outcome": "The top is a saddle that was converged on DFT's forces, with a negative curvature along its mode. DFT relaxations from its two sides gave the structures before and after it. Those could stop at 0.05 eV/Å, so either may be a shelf and no true minimum.", "top_above_the_reactants_eV": {"rev-vdW-DF2": 0.71, "r²SCAN+rVV10": 0.63, "optB88-vdW": 0.83, "RPBE": 0.73, "range": "0.20 eV, 28% of their mean size (0.20 eV without RPBE)"}, "top_above_the_free_molecule_eV": {"rev-vdW-DF2": -2.08, "r²SCAN+rVV10": -2.46, "optB88-vdW": -1.9, "RPBE": -0.99, "range": "1.47 eV, 79% of their mean size (0.56 eV without RPBE)", "signs": "agree"}, "reaction_energy_eV": {"rev-vdW-DF2": -0.1, "r²SCAN+rVV10": -0.31, "optB88-vdW": -0.03, "RPBE": 0.02, "range": "0.33 eV, 287% of their mean size (0.28 eV without RPBE)", "signs": "too near zero to tell"}, "rates": {"about": "By transition-state theory, at kT/h over the highest in free energy of the top and the two sides, with no tunnelling, diffusion or count of equivalent paths. Where two fragments meet, a constant is per site, and is to be multiplied by both coverages. The adsorbate's atoms vibrate harmonically on a rigid slab, with imaginary modes and those under 50 cm⁻¹ raised to that, which understates the entropy of what is loosely bound.", "°C": [200, 300, 400], "forward": {"rev-vdW-DF2_zero_point_change_to_the_top_eV": -0.15, "rev-vdW-DF2_prefactor_over_the_top_at_300_°C_per_s": "5.3e+12", "log10_rate_constant_per_s": {"rev-vdW-DF2": [6.8, 7.8, 8.6], "r²SCAN+rVV10": [7.6, 8.5, 9.2], "optB88-vdW": [5.5, 6.8, 7.7], "RPBE": [6.5, 7.6, 8.4], "range": [2.1, 1.7, 1.5], "range_without_RPBE": [2.1, 1.7, 1.5]}}, "backward": {"rev-vdW-DF2_zero_point_change_to_the_top_eV": -0.04, "rev-vdW-DF2_prefactor_over_the_top_at_300_°C_per_s": "1.3e+13", "log10_rate_constant_per_s": {"rev-vdW-DF2": [4.9, 6.4, 7.4], "r²SCAN+rVV10": [3.5, 5.2, 6.4], "optB88-vdW": [4.3, 5.9, 7.0], "RPBE": [5.8, 7.2, 8.1], "range": [2.3, 2.0, 1.7], "range_without_RPBE": [1.4, 1.2, 1.0]}}, "from_the_gas": {"about": "Of an ideal gas that is trapped at every collision, and then either leaves or takes this step, on 15 sites a nm².", "collisions_per_site_and_s_at_10_Pa": [11000.0, 10000.0, 9400.0], "log10_chance_per_collision": {"rev-vdW-DF2": [0.0, 0.0, 0.0], "r²SCAN+rVV10": [0.0, 0.0, 0.0], "optB88-vdW": [0.0, 0.0, 0.0], "RPBE": [0.0, 0.0, 0.0], "range": [0.0, 0.0, 0.0], "range_without_RPBE": [0.0, 0.0, 0.0]}}}, "in_rev-vdW-DF2": {"apart": {"CH2CHCCH*": "C to 1 Si (×2); C to 1 Co (×2)", "CHCHCCH*": "C to 1 Si; C to 1 Co and 1 Si (×2); C to 1 Co", "H*": "H to 1 Co and 1 Si"}, "along_the_path": {"before": {"eV_against_the_top_on_the_structures_mesh": -0.55, "parting_C6–H8_Å": 1.09, "bonded": "C to 1 Co and 1 Si (×2)"}, "top": {"eV_against_the_top_on_the_structures_mesh": 0.0, "parting_C6–H8_Å": 1.64, "bonded": "C to 1 Co and 1 Si (×2); C to 1 Co; H to 1 Co"}, "after": {"eV_against_the_top_on_the_structures_mesh": -0.42, "parting_C6–H8_Å": 2.87, "bonded": "C to 1 Co and 1 Si (×3); H to 1 Co and 1 Si"}}, "at_the_top": {"bonds_to_the_slab_Å": {"C1–Si(s)": [1.9], "C1–Co(s)": [2.07], "C3–Si(s)": [1.87], "C3–Co(s)": [2.1], "C6–Co(s)": [2.0], "H8–Co(s)": [1.54]}, "own_bonds_Å": {"C1–H2": 1.1, "C1–C3": 1.42, "C3–C4": 1.46, "C4–H5": 1.1, "C4–C6": 1.37, "C6–H7": 1.09}, "bader_charge_e": -1.77, "bader_charges_e": {"C1": -0.79, "H2": 0.04, "C3": -0.75, "C4": -0.03, "H5": 0.04, "C6": -0.25, "H7": 0.05, "H8": -0.07}, "work_function_eV": {"clean": 5.09, "with_it": 4.75}, "d_band_centre_of_the_bonded_atoms_when_clean_eV": -1.17, "largest_move_of_a_slab_atom_Å": 0.21, "wavenumbers_cm-1": "866i 115 248 299 368 399 460 487 496 613 667 737 811 878 995 1107 1181 1222 1299 1420 1770 2970 3015 3047", "structure_Å": "C1 0.00 0.00 1.51; H2 0.52 -0.28 2.44; C3 -0.47 1.34 1.43; C4 -0.27 2.39 2.42; H5 -0.07 2.11 3.46; C6 -0.27 3.71 2.05; H7 -0.10 4.47 2.82; H8 -1.55 4.36 1.28; Co(s) 1.02 0.98 0.00; Si(s) 0.22 -1.29 0.13; Si(s) -0.98 2.20 -0.15; Co(s) -0.46 4.40 0.19"}}, "notes": ["No barrier was sought between the gas and its adsorbed state."], "run_times": ["a search for a fragment's poses with the learned potential PET-MAD (98 atoms): 913 s on 16 vCPUs (AMD EPYC).", "a search for a step's saddles with the learned potential PET-MAD (98 atoms): 814 s on 16 vCPUs (Intel Xeon).", "rev-vdW-DF2 search for a saddle and its ends in our DFT code, with the learned potential PET-MAD choosing the steps (98 atoms): 730 s on 16 vCPUs (AMD EPYC).", "rev-vdW-DF2 relaxation of a slab in our DFT code (90 atoms): 25 s on 16 vCPUs (AMD EPYC).", "rev-vdW-DF2 single point on a slab in our DFT code, with a search for lower electronic states, 3 runs (90 to 98 atoms): 59 to 898 s each on 16 vCPUs (AMD EPYC, Intel Xeon).", "r²SCAN+rVV10 single point on a slab in our DFT code, with a search for lower electronic states, 2 runs (90 to 98 atoms): 107 to 132 s each on 16 vCPUs (AMD EPYC).", "optB88-vdW single point on a slab in our DFT code, with a search for lower electronic states, 2 runs (90 to 98 atoms): 52 to 154 s each on 16 vCPUs (AMD EPYC, Intel Xeon).", "RPBE single point on a slab in our DFT code, with a search for lower electronic states, 2 runs (90 to 98 atoms): 38 to 75 s each on 16 vCPUs (AMD EPYC, Intel Xeon).", "searches for saddles and their ends with a learned potential, and not DFT (98 atoms): 22 s on one shared H100.", "rev-vdW-DF2 force constants of an adsorbate by finite differences in our DFT code, 2 runs (98 atoms): 419 to 663 s each on 16 vCPUs (AMD EPYC, Intel Xeon)."]}